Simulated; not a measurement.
{"formula": "Ba2PdSi", "space_group": "Amm2", "property": "orbital make-up of the electronic states", "method": {"name": "r²SCAN, with Löwdin's projections of the states", "program": "our DFT code", "known_error": "In our tests on 61 crystals, our DFT code and VASP agreed within 0.05 eV on a centre and 1 point on a share nine times in ten, but another choice of orbitals often changes a share by 10 to 60% of itself, and typically moves a centre by 0.1 eV, or by 0.3 for an early metal's d and 0.7 for a metal's p."}, "notes": ["Our DFT code projects the states on free atoms' orbitals, made orthogonal by Löwdin's method, and our own script averages over energy, so counts and shares are approximate.", "A shell's centre is the mean energy of the middle 80% of its filled states, over all its element's atoms, and its marks are the means around their 10% and 90% points. Its count includes its share of the bonds, so a formally empty shell has one too.", "Energies are from the Fermi level, and states are counted down to −12 eV, or −17 for Ba 5p and Si 3p. A shell may have gaps between its marks, so its centre is a mean and needn't be a level. Weight in a distant band can pull a mark far out, and the centre too.", "Densities of states are of both spins, and are converged to about 5%, except beside narrow peaks and in dips. Those at the Fermi level are averaged over about 0.1 eV, so beside a steep edge they take in its tail.", "The rest of the states lies in shells that aren't named, such as most elements' outer s, or in no orbital, as between the atoms. Most metals' empty p shells aren't projected on, so their neighbours' counts and shares take in part of that weight.", "The empty d shell of Ba is projected on for the shares, and not for the counts.", "The d shell of Ba is wide enough to take in part of the neighbours' states, so its weight at the Fermi level can be too high.", "These states are calculated without spin–orbit coupling, which would split Ba 5p."], "caution": "The crystal's structure or ground state is in some doubt; see the notes after the results.", "structure": {"cell": {"a": 4.602, "b": 5.122, "c": 10.825}, "sites": [["Ba", "2a", 0, 0, 0], ["Ba", "2b", 0.5, 0, 0.299], ["Pd", "2a", 0, 0, 0.6872], ["Si", "2b", 0.5, 0, 0.6127]], "relaxed_in": "r²SCAN", "starting_structure": "a calculated one from the Open Quantum Materials Database"}, "values": {"filled_shells": {"Ba 5p": {"electrons_per_atom": 6.0, "centre_eV": -14.16, "lower_mark_eV": -14.5, "upper_mark_eV": -13.9}, "Pd 4d": {"electrons_per_atom": 9.5, "centre_eV": -3.05, "lower_mark_eV": -3.8, "upper_mark_eV": -2.2}, "Si 3p": {"electrons_per_atom": 3.8, "centre_eV": -1.71, "lower_mark_eV": -4.1, "upper_mark_eV": -0.4}}, "states_at_the_fermi_level_per_eV_per_atom": 0.46, "mean_states_per_eV_per_atom_in_ranges_from_the_fermi_level": {"−1.5 to 0 eV": 0.66, "−0.3 to 0 eV": 0.51, "0 to 0.3 eV": 0.46, "0 to 1.5 eV": 0.76}, "shares_at_the_fermi_level_percent": {"Ba 5d": 53, "Si 3p": 24, "Pd 4d": 10, "the rest": 13}, "states_at_the_fermi_level_per_eV_per_atom_of_its_element": {"Ba 5d": 0.48, "Pd 4d": 0.18, "Si 3p": 0.44}}, "ground_state": {"method": "r²SCAN", "program": "our DFT code", "energy_above_hull_meV_per_atom": 48, "magnetic_order": "none"}, "notes_on_the_results": {"notes": ["Within 1.5 eV of the Fermi level the density of states, per eV and atom and averaged over about 0.1 eV, is highest (1.30) at +1.40 eV. Within 1.5 eV of the Fermi level it is lowest (0.17) at the lower end of that range.", "The remaining notes are on the crystal's structure and ground state.", "Another structure of this formula, one from Alexandria in space group R3m, lies 23 meV per atom below the crystal."]}, "run_times": {"this_property": ["Our DFT code, r²SCAN single point with density of states, 2 runs (4 atoms, 8×8×8 k-mesh, 14×14×14 k-mesh for the density of states): 18 to 37 s each on 16 vCPUs.", "Of these, the runs added for the analysis of the shells (methods run: r²SCAN) used 9.9 vCPU-minutes.", "Of these, the runs added for the analysis of the Fermi level (methods run: r²SCAN) used 4.8 vCPU-minutes.", "A calculation may also rest on runs that weren't added for it."]}}